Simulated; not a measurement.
{"property": "core-level binding energies and their shifts (XPS)", "surface": "Si(100)-(2×1), with one OH and one H on each dimer, and every OH on the same side of the row", "species": "C2H2 (acetylene), after a reaction on the surface. 2 of its C are each bonded to 1 Si of the surface. It has gone into one of the slab's bonds. Within the slab 1 Si–Si bond opened.", "structure_from": "r²SCAN+rVV10 in our DFT code relaxed it, after a search with a learned potential. That search was for the whole adsorbate and met this product on the way, so other products may lie lower, and the barrier to it wasn't calculated. In that functional it lies at -2.21 eV from the clean slab and the free adsorbate.", "series": ["Core levels of the products of the adsorption of the C2 hydrocarbons on Si(100)-(2×1), with one OH and one H on each dimer, and every OH on the same side of the row, changing the order of the C–C bond", "Core levels of the products of the adsorption of C2H2 on Si(100), changing how the surface is ended"], "slab": "The slab was cut from the bulk crystal, with 7 atomic layers and an H-capped back. The lowest 2 layers and their H are held. The best arrangements from annealing with the learned potential PET-MAD-S were at most 0.01 eV lower in DFT. Here its cell has 56 Si, 26 H, 4 O and 2 C in all, on 1.18 nm², which makes 0.85 of the added species per nm². The clean face is metastable, as a rearranged form of a slab of 84 atoms lies about 0.8 eV lower in r²SCAN+rVV10.", "definition": "A binding energy is the energy that takes one electron out of that atom's core shell, with the other electrons relaxed and the nuclei held, as in the main line of an X-ray photoelectron spectrum (XPS). It counts from the clean face's vacuum level, with the substrate's own lines held where they are on the clean face, as spectra are aligned in practice. A measured spectrum counts from the sample's Fermi level, and so lies several eV lower, so it's the distances between the lines here, the substrate's included, that compare with one. A shift is this line less the other, so that a positive one is a higher binding energy. Its initial-state part is the change in the depth of the shell's Kohn–Sham level without a hole, and its final-state part is the rest, which is negative where the hole is better screened. Satellites, multiplets and vibrations are left out.", "method": "Plane-wave PAW DFT in VASP 6.6.1, in r²SCAN, HSE06 and PBEsol, all on that one structure, with a cutoff of 450 eV, real-space projectors, Gaussian smearing of 0.05 eV, a shifted 2×2 mesh, and the Coulomb kernel cut off across the vacuum. The PAW files are Si_GW, H, O and C. Each energy is the difference of two self-consistent total energies, with and without the hole (ΔSCF). The hole is spherical and has no spin, and the rest of the core is frozen. The runs have no spin. The electron leaves the slab. Our own classical correction turns the thin slab, with a hole in every cell, into a thick solid with one hole. It treats the hole as a charge in a layered dielectric (after Komsa and Pasquarello, Phys. Rev. Lett. 110, 095505, 2013), whose permittivity is the slab's own answer to a field in r²SCAN. With a hole the bands' fillings are held, with few or no empty bands, so VASP's warnings of too few bands and of their order are expected. The energy is minimised until a step gains under 3 meV, or for at most 16 steps (twice, if those still gain over 30), in PBEsol from the ground state's orbitals, and then in each other functional from the last one's. That aims at the state which grows out of the ground state, though where the hole pulls an empty level down, electrons can drift into it. HSE06 took one point of that mesh, plus r²SCAN's change from there to the whole mesh. Charges are Bader's, from critic2, and count the hole's own. They're only a rough guide to a shift, since a hole makes its atom's basin swell, and the border between two atoms of one element moves easily. So a species' gain of Bader electrons overstates what the hole draws from the slab, most of all where its atom is bonded to the surface. A bond here is a distance within about 0.4 Å of the sum of two covalent radii.", "scale": "The calculation gives only differences, so each functional is made to match one measured line of each element, which no shift depends on: C 1s at 290.84 eV in CH4 gas (as given by Wang and Chong, 2025); Si 2p3/2 at 107.1 eV in SiH4 gas (our estimate from the 107.3 eV that Ozaki et al., 2016 give for Si 2p, which we take for the doublet's centre).", "known_errors": "Our lab check was on bare and ended faces of Si, Ge, diamond and SiC, small organic molecules on Si and Ge, and bare III–V faces. r²SCAN missed 31 measured shifts between two lines of one element in one sample by 0.12 eV on average, or 25% of their mean size (HSE06 by 0.12 eV and PBEsol by 0.14 eV), and by 0.6 at most, and had the right sign in 24 of the 25 of 0.2 eV or more. It missed 6 distances between lines of unlike elements by 0.17 eV on average, or 0.06% (HSE06 by 0.16 eV and PBEsol by 0.24 eV), and by 0.3 at most. In a change of those from one species or surface to another it missed by 0.23 eV, or 25% of the changes' mean size. That met our own marks. On the molecules by which we chose the PAW files, r²SCAN's shifts differed on average from those of all-electron PySCF, whose whole core relaxes, by 0.05 eV for C (1%; 10 molecules; 0.03 eV in the final-state part alone) and 0.18 eV for Si (7%; 6 molecules; 0.11 eV in the final-state part alone). In tests on a few insulators and semiconductors, a line moved by 0.03 eV on average and 0.16 at most with the holes twice as far apart, at the same coverage (21 holes, in PBEsol); by 0.03 eV on average and 0.10 at most with a thicker slab (9 holes, in PBEsol); by 0.01 eV on average and 0.08 at most with a finer k-mesh (15 holes, in PBEsol); by 0.03 eV on average and 0.13 at most with a cutoff of 600 eV and exact projectors (9 holes, in r²SCAN). No shift of a surface species from a free molecule was checked against measurements, and such a one also has the error of the face's vacuum level. The lines are for this coverage, and include the field of the species in the other cells. In three PBEsol tests outside metals, a quarter of the coverage moved a line by 0.14 to 0.37 eV, or 14 to 27% of the species' change to the vacuum level. A line also depends on its structure: bonds 0.02 Å shorter moved one molecule's Hf 4f by 0.22 eV.", "substrate": {"about": "Its own lines are of a hole on one atom near the clean slab's middle, which is only 6 Å under its outermost atoms, moved by their initial-state shifts to the mean of that element's atoms there.", "binding_energy_eV": {"Si 2p3/2": {"r²SCAN": 103.57, "HSE06": 103.68, "PBEsol": 103.71}}, "standard_deviation_of_those_atoms'_levels_in_r²SCAN_eV": {"Si": 0.15}, "electronic_permittivity_in_the_slab's_middle_in_r²SCAN": 11.1, "change_of_the_vacuum_level_from_the_clean_face's_in_r²SCAN_eV": -0.18}, "lines": [{"line": "C 1s", "atom": "C1", "which_is": "C in C2H2, bonded to H and C, and to Si of the surface", "atoms_like_it_with_itself": 2, "bond_lengths_ang": {"H": [1.1], "C": [1.34], "surface Si": [1.87]}, "height_over_the_clean_face's_outermost_heavy_atom_ang": 0.0, "doubt": "Its energy was slow to settle, probably as electrons drifted into a level that the hole pulls down. So every functional's value may include some or all of that transfer, and a measured line may be split, or lie higher. ", "binding_energy_eV": {"r²SCAN": 288.18, "HSE06": 288.3, "PBEsol": 288.24}, "shifts": [{"from": "free C2H2's C bonded to H and C", "eV": {"r²SCAN": -3.18, "HSE06": -3.11, "PBEsol": -3.23}, "initial-state_part_in_r²SCAN_eV": 0.1, "final-state_part_in_r²SCAN_eV": -3.28}], "in_r²SCAN": {"bader_charge_without_and_with_the_hole_e": [-0.73, -1.47], "species'_gain_of_bader_electrons_with_the_hole": 0.53, "range_of_the_like_atoms'_initial-state_shifts_from_this_one_eV": [0.0, 0.1], "correction_for_the_hole's_images_already_included_eV": 2.54}}, {"line": "Si 2p3/2", "atom": "Si2", "which_is": "surface Si bonded to O and 2 Si, and to C of the species", "atoms_like_it_with_itself": 1, "bond_lengths_ang": {"O": [1.67], "Si": [2.36, 2.36], "species C": [1.87]}, "height_over_the_clean_face's_outermost_heavy_atom_ang": -1.4, "binding_energy_eV": {"r²SCAN": 104.71, "HSE06": 104.8, "PBEsol": 104.7}, "shifts": [{"from": "the substrate's own line", "eV": {"r²SCAN": 1.14, "HSE06": 1.12, "PBEsol": 0.99}, "initial-state_part_in_r²SCAN_eV": 0.51, "final-state_part_in_r²SCAN_eV": 0.63}], "in_r²SCAN": {"bader_charge_without_and_with_the_hole_e": [1.55, 0.52], "correction_for_the_hole's_images_already_included_eV": 2.37}}, {"line": "Si 2p3/2", "atom": "Si3", "which_is": "surface Si bonded to H and 2 Si, and to C of the species", "atoms_like_it_with_itself": 1, "bond_lengths_ang": {"H": [1.49], "Si": [2.35, 2.35], "species C": [1.87]}, "height_over_the_clean_face's_outermost_heavy_atom_ang": -1.4, "binding_energy_eV": {"r²SCAN": 104.02, "HSE06": 104.1, "PBEsol": 104.05}, "shifts": [{"from": "the substrate's own line", "eV": {"r²SCAN": 0.45, "HSE06": 0.42, "PBEsol": 0.34}, "initial-state_part_in_r²SCAN_eV": -0.07, "final-state_part_in_r²SCAN_eV": 0.52}], "in_r²SCAN": {"bader_charge_without_and_with_the_hole_e": [1.34, 0.13], "correction_for_the_hole's_images_already_included_eV": 2.37}}], "agreement_of_the_functionals": {"shifts_whose_sign_they_agree_on": 3, "shifts_whose_sign_they_disagree_on": 0, "their_mean_span": "0.12 eV, or 8% of the shifts' mean size"}, "clean_face's_top_atoms'_binding_energies_in_r²SCAN_eV": ["Si bonded to O and 3 Si, 1.5 Å deep: 104.55", "Si bonded to H and 3 Si, 1.5 Å deep: 103.77", "Si bonded to 4 Si, 2.8 Å deep: 103.48"], "structure": {"about": "In Å, with z along the outward normal. The atoms with lines are numbered, and the rest of the species and the slab's nearest atoms follow.", "cell_ang": [[10.872, 0.0, 0.0], [0.0, 10.872, 0.0], [0.0, 0.0, 22.0]], "atoms": ["C1 0.00 0.00 0.00", "Si2 -0.90 0.88 -1.38", "Si3 1.81 -1.82 -1.40", "C 0.95 -0.95 0.01", "H -0.34 0.37 0.97", "H 1.30 -1.28 0.99", "H 2.77 -2.78 -0.77", "O -2.01 1.87 -0.64", "H -1.68 2.64 -0.17", "Si 0.39 -3.13 -2.74", "Si 3.12 -0.39 -2.74", "Si -2.24 -0.51 -2.73", "Si 0.50 2.22 -2.74", "H -3.15 -1.45 0.57"]}, "run_times": ["the ground state of a slab in VASP, in PBEsol and then r²SCAN, with its answer to a field (88 atoms): 427 s on 16 vCPUs (AMD EPYC).", "the ground state of a slab in VASP, in PBEsol and then r²SCAN and then HSE06 (88 atoms): 335 s on 16 vCPUs (Intel Xeon).", "a core hole of a slab in VASP, in PBEsol and then r²SCAN, 3 runs (88 atoms): 220 to 292 s each on 16 vCPUs (AMD EPYC, Intel Xeon).", "a core hole of a slab in VASP, in PBEsol and then r²SCAN and then HSE06, 3 runs (88 atoms): 284 to 399 s each on 16 vCPUs (AMD EPYC, Intel Xeon)."]}